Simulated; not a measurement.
{"formula": "VNiGe", "space_group": "Pnma", "property": "magnetocrystalline anisotropy and orbital moments", "method": {"name": "r²SCAN with spin–orbit coupling, in the projected form, by second variation, summed by tetrahedra, without the spins' canting", "program": "dft", "known_error": "On 20 ferromagnetic metals in our tests, given their measured structures and orders, it had the measured easy direction for 16 and the anisotropy constant within a factor of two for 10, but another order can reverse its sign. r²SCAN has no unique form for spins that can tilt. On 60 random magnets with small cells, in the DFT code but with smearing, older PAW data and coarser k-meshes, the spin–orbit part in its multicollinear form, which we trust less, differed from the projected form's by a median of 21%, and had the other sign for 6."}, "notes": ["The anisotropy is for 0 K, and includes the dipolar energy. We haven't tested the orbital moments against measurements.", "The remaining notes are on the crystal's structure and ground state.", "r²SCAN can give a metal moments that are too large, or that the real one lacks, and can choose the wrong order.", "r²SCAN's large moments on V made several metals' volumes over 5% too large in our tests."], "structure": {"cell": {"a": 5.991, "b": 3.771, "c": 6.994}, "sites": [["V", "4c", 0.0259, 0.25, 0.1859], ["Ni", "4c", 0.1452, 0.25, 0.5587], ["Ge", "4c", 0.2586, 0.25, 0.8778]], "relaxed_in": "r²SCAN", "starting_structure": "a calculated one from the Materials Project"}, "values": {"anisotropy_constant_MJ_per_m3": 0.027, "anisotropy_energy_meV_per_magnetic_atom": 0.0067, "easy_axis": "b", "hard_axis": "c", "direction_is_clear_of_the_k_point_error": false, "orbital_moments_μB": {"spins along b": {"V": -0.011, "Ni": 0.007}, "spins along a": {"V": -0.013, "Ni": 0.001}}}, "ground_state": {"method": "r²SCAN", "program": "dft", "energy_above_hull_meV_per_atom": 0, "magnetic_order": "antiferromagnetic"}, "notes_on_the_results": {"notes": ["In the calculated order, spins are opposed in all of the V–V pairs at 3.13 Å and in all at 3.23 Å. The real crystal's pattern can be another.", "Spin–orbit coupling is added to the collinear state by second variation. In r²SCAN the spin moments within atomic spheres are V ±1.73, Ni ±0.07 μB.", "The easiest direction comes out as b. Spins along a cost 0.0067 meV per magnetic atom more, and along c, the hardest, 0.0195. The barrier between the first two is K = 0.0272 MJ/m³, to within about 0.0160 from the k-points and how they are summed. K is too near its error, so which direction is easier isn't settled.", "In meV per magnetic atom, the energy along a less that along b is made of −0.0131 from spin–orbit coupling in second variation with smearing, +0.0040 from removing the smearing and +0.0158 from the dipolar fields between the atoms (without a sample's shape). Half the change in each element's spin–orbit energy is V −0.0008, Ni +0.0020, Ge −0.0133. That splits what two elements cause together equally between them, and would add up to the first part if second order were exact.", "Orbital moments are means over a site's atoms, projected on orthogonalised (Löwdin) atomic orbitals, in second variation, and positive where parallel to the atom's spin.", "The dipolar part is summed over the spin density of the run without spin–orbit coupling. It leaves out each atom's field on itself, taking an atom to be all the points that lie nearest to it. With touching spheres as the atoms, it would be +0.0157 meV per magnetic atom, in place of +0.0158.", "In its projected form, r²SCAN sees the spin density only along the direction that is being tested, so a tilt of the spins away from that direction has no exchange field. Symmetry lets the spins cant when they lie along some of these directions. The projected form leaves out the energy of that canting, which can exceed the whole anisotropy, and reverse its sign.", "The finest k-mesh has 2,048 points. The directions' energies are summed on it by tetrahedra, which have no smearing but converge more slowly with the k-mesh. The density, the spin and orbital moments and the elements' shares have a Gaussian smearing of 0.1 eV. The PAW data and the cutoff, of 528 eV, are the defaults of the DFT code."]}, "run_times": {"this_property": ["r²SCAN single point (12 atoms, 256 k-points, spin-polarised): 38 s on 8 vCPUs (Intel Xeon).", "NumPy and SciPy, dipolar sum over the spin density: 5 s on 8 vCPUs (Intel Xeon).", "r²SCAN single point with force-theorem magnetic anisotropy, continued from the converged state (12 atoms, 256 k-points, 2,048-point k-mesh for the non-self-consistent bands, spin-polarised): 5.8 min on 8 vCPUs (Intel Xeon).", "Together these used 52 vCPU-minutes."]}}